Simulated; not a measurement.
{"formula": "ScHf2Ni4Si4", "space_group": "Immm", "property": "Bader charges", "method": {"name": "r²SCAN, with Bader's analysis of the density", "program": "our DFT code", "known_error": "In our tests on over 100 crystals, our DFT code's and VASP's mean charges of an element differed by 0.01 e in the median, and by about 0.3 e at most, in perchlorates, where our DFT code's match a calculation with all the electrons."}, "notes": ["Sites are numbered by element in the order of the structure's list, and are given only where an element's atoms differ by 0.05 e or more.", "A Bader charge is not an oxidation state: in a salt it's usually smaller, and in an alloy it also counts how the atoms share the space.", "Our own script averages the atoms' charges, and gives any maximum of the density on a bond between two like atoms of a non-metal or metalloid to those atoms.", "Electrons between the atoms, as in an electride, count as an atom's unless the density has a maximum there.", "The values leave out spin–orbit coupling."], "values": {"mean_charges_e": {"Sc": 1.53, "Hf": 1.67, "Ni": -0.62, "Si": -0.6}, "charges_of_unlike_sites_e": {"Si1": -0.99, "Si2": -0.21}, "mean_basin_volumes_Å3": {"Sc": 10.8, "Hf": 12.7, "Ni": 13.2, "Si": 16.2}}, "structure": {"cell": {"a": 3.829, "b": 6.375, "c": 12.598}, "sites": [["Sc", "2a", 0, 0, 0], ["Hf", "4j", 0.5, 0, 0.3737], ["Ni", "8l", 0, 0.3004, 0.323], ["Si", "4h", 0, 0.1924, 0.5], ["Si", "4i", 0, 0, 0.2153]], "relaxed_in": "r²SCAN", "starting_structure": "a calculated one from the Open Quantum Materials Database"}, "ground_state": {"method": "r²SCAN", "program": "our DFT code", "energy_above_hull_meV_per_atom": 0, "magnetic_order": "none"}, "run_times": {"this_property": ["Our DFT code, r²SCAN single point with Bader charges (11 atoms, 648 k-points): 51 s on 4 vCPUs (AMD EPYC)."]}}